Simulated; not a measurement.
{"formula": "MoS2", "space_group": "P6_3/mmc", "property": "a dopant's or impurity's charge states, levels and formation energy", "of": {"defect": "Ta on Mo's site"}, "series": ["Guests on Mo's site in MoS2 (P6_3/mmc)", "Ta on Mo's site in different crystals"], "results": {"r²SCAN+rVV10": {"method": {"name": "r²SCAN+rVV10 supercell at one k-point, searched from several starting structures in PBEsol, corrected for its size, and set against HSE06's band edges, with the energies of the states that are stable or nearly so from a larger supercell of 114 atoms at four k-points", "program": "VASP 6.6.1 for the supercells and the alignment of the band edges, and our DFT code for the host's permittivities, gap in HSE06 and competing phases, with our own scripts for the search, the relaxations and the size correction", "known_error": "As it's run here, against 33 measured levels of 4d and 5d metals on a site (21 in Si or Ge), this method was 0.18 eV off on average, or 14% of the gap (35% at worst), and mostly too high, where guessing mid-gap is 26% off. Any that it didn't find in the gap (5) count as at its edge. That passed our mark. As it's run here, 16 levels of single donors were 0.12 eV from measured ones on average, or 39% of their mean depth. It gave no value for 4 more, which may be the harder ones. The tests of the method as it's run here weren't blind: the calculation, and our rules for which values count, were refined after results on those cases had been seen, though nothing was fitted to them. With earlier builds and no larger supercell, a blind test missed our pass mark on 20 donors, whose depths were 0.15 eV from measured ones on average (75% of the mean depth). Formation energies were checked only for 8 interstitial 3d metals in Si, and were 0.43 eV (16%) from measured ones on average, and mostly too low.", "formation_energies": "They are VASP's, all lowered by 0.04 eV, which is our DFT code's difference from it on single points at a charge of −1, each with its own elements. That is because VASP's PAW files here are lighter."}, "values": {"host_band_gap_in_HSE06_eV": 1.48, "stable_charges": [0, -1], "further_charges_may_be_stable": true, "transition_levels": [{"charges": "0/-1", "rests_on": "a hydrogen-like model with r²SCAN's band mass", "above_valence_band_eV": 0.09, "below_conduction_band_eV": 1.39, "kind": "shallow acceptor"}], "formation_energy_with_fermi_level_at_valence_band_top_eV": {"0": 0.11, "-1": 0.2}, "formation_energy_with_fermi_level_in_mid_gap_eV": -0.54, "growth_for_these_energies": {"favours_the_defect": "most", "chemical_potentials_from_elements_at_0_K_eV": {"Ta": -3.19, "Mo": -2.54}, "in_equilibrium_with": ["solid Ta₄MoS₁₀ from the Materials Project"]}}, "bader_charges": {"method": "Bader's partition of r²SCAN+rVV10's density in our DFT code, on VASP's structures and spins, in units of e. They are usually much smaller than formal charges.", "by_the_cell's_charge": {"−1": {"guest": 1.82, "atom_that_it_replaces": 1.32, "nearest_neighbours": [{"element": "S", "count": 6, "mean_charge": -0.78, "in_the_perfect_crystal": -0.66}]}}}, "second_code": {"method": "Our DFT code repeated the stable states in r²SCAN+rVV10 as single points on VASP's structures and spins, with its own PAW files and its own energies of the elements. It then searched each for a lower electronic state, with the spin free and the atoms held. The structures, the band edges, any change in a larger supercell and any hydrogen-like estimate are taken from the first calculation, so those aren't checked.", "formation_energy_from_the_elements_in_mid_gap": {"VASP_eV": -1.15, "dft_eV": -1.19, "difference_as_percent": -3.7}, "search_by_charge": {"−1": "It found no state more than 0.05 eV lower."}}}, "HSE06": {"method": {"name": "HSE06 supercell at one k-point, with the atoms relaxed from where r²SCAN+rVV10 left them after a search in PBEsol, and corrected for its size, with r²SCAN+rVV10's changes of energy in a larger supercell of 114 atoms at four k-points", "program": "Our DFT code, after the semilocal runs in VASP 6.6.1, with our own scripts for the search, the relaxations and the size correction", "known_error": "As it's run here, against 33 measured levels of 4d and 5d metals on a site (21 in Si or Ge), this method was 0.12 eV off on average, or 10% of the gap (32% at worst), and mostly too high, where guessing mid-gap is 26% off. Any that it didn't find in the gap (6) count as at its edge. That passed our mark. As it's run here, 19 levels of single donors were 0.10 eV from measured ones on average, or 32% of their mean depth. It gave no value for 1 more, which may be the harder ones. The tests of the method as it's run here weren't blind: the calculation, and our rules for which values count, were refined after results on those cases had been seen, though nothing was fitted to them. With an earlier build of VASP, no larger supercell and the atoms held, a blind test missed our pass mark on 20 donors, whose depths were 0.13 eV from measured ones on average (59% of the mean depth)."}, "values": {"host_band_gap_eV": 1.35, "stable_charges": [0, -1], "transition_levels": [{"charges": "0/-1", "rests_on": "a hydrogen-like model with r²SCAN's band mass", "above_valence_band_eV": 0.09, "below_conduction_band_eV": 1.26, "kind": "shallow acceptor"}]}}, "DD-RSH-CAM": {"method": {"name": "DD-RSH-CAM supercell at one k-point, with the atoms relaxed from where r²SCAN+rVV10 left them after a search in PBEsol, and corrected for its size, with r²SCAN+rVV10's changes of energy in a larger supercell of 114 atoms at four k-points", "program": "Our DFT code, after the semilocal runs in VASP 6.6.1, with our own scripts for the search, the relaxations and the size correction", "known_error": "As it's run here, against 31 measured levels of 4d and 5d metals on a site (21 in Si or Ge), this method was 0.17 eV off on average, or 13% of the gap (32% at worst), and mostly too high, where guessing mid-gap is 25% off. Any that it didn't find in the gap (6) count as at its edge. That passed our mark. It gave no value for 2 more. As it's run here, 20 levels of single donors were 0.15 eV from measured ones on average, or 50% of their mean depth, and mostly too deep. The tests of the method as it's run here weren't blind: the calculation, and our rules for which values count, were refined after results on those cases had been seen, though nothing was fitted to them. With an earlier build of VASP, no larger supercell and the atoms held, a blind test missed our pass mark on 17 donors, whose depths were 0.19 eV from measured ones on average (79% of the mean depth)."}, "values": {"host_band_gap_eV": 1.38, "stable_charges": [0, -1], "transition_levels": [{"charges": "0/-1", "rests_on": "a hydrogen-like model with r²SCAN's band mass", "above_valence_band_eV": 0.09, "below_conduction_band_eV": 1.29, "kind": "shallow acceptor"}]}}}, "agreement": "The functionals r²SCAN+rVV10, HSE06 and DD-RSH-CAM agree that this defect can turn negative (an acceptor level), and that it is stable at a charge of 0 and −1. A level counts here however deep it is, and needn't dope the crystal. Further charges may be stable in r²SCAN+rVV10. The one level that can be compared is (0/−1): r²SCAN+rVV10, HSE06 and DD-RSH-CAM make it shallow by the same hydrogen-like model, and differ by 1% of the gap. These results aren't independent: the hybrids start from r²SCAN+rVV10's structures and spins, or from each other's, and try no other charge, and r²SCAN+rVV10 takes HSE06's band edges.", "formation_energy_from_the_elements_in_mid_gap": {"about": "The guest comes from its element at 0 K, and any atom that it replaces returns to its own, so no compound limits their chemical potentials. The Fermi level is in the middle of HSE06's gap, and each method has its own lowest charge there. The elements have r²SCAN's structures and magnetic orders in each method, but for weak moments and moves worth under 0.05 eV, and any change that r²SCAN found in a larger supercell is added in each. Unless it's noted otherwise, the r²SCAN and rev-vdW-DF2 values are VASP's, shifted by our DFT code's difference from it on single points in r²SCAN. The HSE06 value comes from the same code and supercells as its levels, with no dispersion forces. The rev-vdW-DF2 value comes from single points in VASP on r²SCAN's structures and spins, at each charge within 0.5 eV of the lowest in r²SCAN. HSE06's and rev-vdW-DF2's formation energies haven't been checked against measurements. HSE06's value rests on elemental Mo and Ta, and a hybrid is poorly suited to a metal with partly filled d bands.", "r²SCAN+rVV10": {"program": "VASP, shifted towards our DFT code", "charge": -1, "energy_eV": -1.19}, "HSE06": {"program": "our DFT code", "charge": -1, "energy_eV": -1.36, "by_charge_with_fermi_level_at_valence_band_top_eV": {"−1": -0.69}}, "rev-vdW-DF2": {"program": "VASP, shifted towards our DFT code", "charge": -1, "energy_eV": -1.09}, "agreement": {"on_the_sign": "they agree", "spread_eV": 0.27, "spread_as_percent_of_the_mean_size": 22}}, "explaining_quantities": {"about": "These are for the first supercell, and the charges that came out stable, except those whose energy is only an estimate. Each functional relaxes from the last one's structure, and stops once it's predicted to gain under 8 meV more (16 in r²SCAN, after its first step), so distances may be a few hundredths of an Å off its own minimum, or still the last one's. One k-point can split bonds that should be equal, by as much as 6% for a soft centre in a narrow gap, and so a splitting of that size doesn't show a real distortion. A guest's move off its site may be false too. Orbitals are Kohn–Sham ones at the supercell's one k-point, which misses the band edges, and count from that functional's own valence-band top with no correction for the cell's charge, so they aren't transition levels. The nearest atoms needn't all be bonded.", "host_band_edges_on_r²SCAN+rVV10's_structure_with_the_mean_potentials_aligned": {"r²SCAN+rVV10": {"valence_band_top_eV": 0.0, "conduction_band_bottom_eV": 1.02}, "HSE06": {"valence_band_top_eV": -0.29, "conduction_band_bottom_eV": 1.19}}, "host_static_permittivity_in_r²SCAN_principal_values": [5.8, 14.8, 14.8], "r²SCAN+rVV10": {"moments_and_shares": "within VASP's atomic spheres", "nearest_atoms_of_the_replaced_atom_Å": {"S": [2.4, 2.4, 2.4, 2.4, 2.4, 2.41]}, "by_charge": {"-1": {"no_atom_moved_in_this_functional": true, "nearest_atoms_Å": {"S": [2.43, 2.43, 2.44, 2.44, 2.44, 2.44]}, "guest_off_its_site_Å": 0.0, "largest_move_of_a_host_atom_Å": 0.04, "the_cell's_moment_μB": 0, "highest_filled_orbital": {"eV": -0.01, "percent_on_the_guest": 6}, "lowest_empty_orbital": {"eV": 1.27, "percent_on_the_guest": 0}}}}, "HSE06": {"moments_and_shares": "Hirshfeld's and Voronoi's, in our DFT code", "nearest_atoms_of_the_replaced_atom_Å": {"S": [2.39, 2.39, 2.39, 2.39, 2.39, 2.39]}, "by_charge": {"-1": {"no_atom_moved_in_this_functional": true, "nearest_atoms_Å": {"S": [2.42, 2.42, 2.43, 2.43, 2.43, 2.43]}, "guest_off_its_site_Å": 0.0, "largest_move_of_a_host_atom_Å": 0.04, "the_cell's_moment_μB": 0, "highest_filled_orbital": {"eV": -0.02, "percent_on_the_guest": 5}, "lowest_empty_orbital": {"eV": 1.64, "percent_on_the_guest": 0}}}}, "DD-RSH-CAM": {"moments_and_shares": "Hirshfeld's and Voronoi's, in our DFT code", "nearest_atoms_of_the_replaced_atom_Å": {"S": [2.39, 2.39, 2.39, 2.39, 2.39, 2.39]}, "by_charge": {"-1": {"no_atom_moved_in_this_functional": true, "nearest_atoms_Å": {"S": [2.42, 2.42, 2.43, 2.43, 2.43, 2.43]}, "guest_off_its_site_Å": 0.0, "largest_move_of_a_host_atom_Å": 0.04, "the_cell's_moment_μB": 0, "highest_filled_orbital": {"eV": -0.01, "percent_on_the_guest": 5}, "lowest_empty_orbital": {"eV": 1.65, "percent_on_the_guest": 0}}}}}, "structure": {"host": {"relaxed_in": "r²SCAN+rVV10", "relaxed_by": "our DFT code", "cell": {"a": 3.173, "c": 12.436}, "sites": [["Mo", "2c", "1/3", "2/3", 0.25], ["S", "4f", "1/3", "2/3", 0.6249]], "starting_structure": "a measured one from the Crystallography Open Database"}, "defect_in_r²SCAN+rVV10": {"supercell_vectors_Å": [[9.52, 0.0, 0.0], [4.76, 8.244, 0.0], [0.0, 0.0, 12.436]], "the_16_nearest_atoms_from_the_guest_by_charge_Å": {"-1": [["S", -1.61, -0.93, 1.57], ["S", -1.61, -0.93, -1.57], ["S", 0.01, 1.87, 1.57], ["S", 1.62, -0.93, 1.57], ["S", 1.62, -0.93, -1.57], ["S", 0.01, 1.87, -1.57], ["Mo", -1.59, 2.76, 0.0], ["Mo", 1.6, -2.75, 0.0], ["Mo", -1.6, -2.76, 0.0], ["Mo", 1.59, 2.76, 0.0], ["Mo", -3.19, 0.0, 0.0], ["Mo", 3.19, 0.0, 0.0], ["S", 0.01, -3.66, -1.55], ["S", 0.01, -3.66, 1.55], ["S", -3.17, 1.84, 1.55], ["S", -3.17, 1.84, -1.55]]}}}, "notes": {"on all the methods": ["Charges from +1 to −1 were calculated, in a supercell of 54 atoms whose images lie 9.5 Å apart. There, at one mean-value k-point, away from Γ, VASP relaxed 23 defect structures with PBEsol, and then, with r²SCAN+rVV10, the best at each charge that the defect held. A relaxation stops, often at its first step in the second functional, once it is predicted to gain under 4 meV more in the first or 8 meV in the second (16 after its first step), and that gain is counted. One that runs out of steps may have up to 50 meV left. The size correction (after Kumagai and Oba) uses a static permittivity of 5.8 to 14.8 by axis. That correction takes the crystal as uniform, and served for the search's comparisons of sites, structures and spins in PBEsol and r²SCAN+rVV10, and for relaxation energies. For the formation energies and levels it was then replaced, in each functional and supercell, by a like correction for a Gaussian charge in a stack of dielectric slabs, one for each layer, with 0.7 Å of vacuum between them and the same overall permittivities. That includes a dipole across the nearest gap between layers, whose size was matched to the far atoms' potentials. None of the tests against measurements used the slabs. Of the structures in PBEsol, 12 began from random distortions, at charges of +1, 0 and −1. Where PBEsol left other forms near the best there, the lowest few were relaxed in r²SCAN+rVV10 too. That stage found no clearly lower state that is counted.", "Only the nearest neighbours are listed, so longer bonds may be left out.", "Every value leaves out spin–orbit coupling, which in r²SCAN+rVV10 hardly changes the host's gap. It is strong in the 5d shell of Ta, so any level or spin that involves that shell is less sure.", "The host was relaxed with its symmetry kept. On a coarser k-mesh that both codes took, VASP's gap with the supercell's PAW files differs from our DFT code's in HSE06 by +0.013 eV (+0.9%), and in DD-RSH-CAM by +0.011 eV (+0.7%).", "DD-RSH-CAM's share of exact exchange comes from the electronic permittivity in r²SCAN, and wasn't made self-consistent. Fitted to the screening in the random-phase approximation on r²SCAN's bands, its inverse range is 1.39 Å⁻¹.", "The search can still miss a lower structure. In 91 settled defects of a random sample, twelve further random starting structures at each charge that they held lowered the least energy at some Fermi level by over 0.1 eV in 11, in r²SCAN's first supercell. The median of those falls was 0.4 eV (17% of the gap), and the largest 1.9 eV. Counting unstable charges too, 27 of 424 states fell by over 0.1 eV. This record's values include no such further random structures.", "To scale any error here, 0.1 eV is 6.8% of this crystal's gap in HSE06. The tests and other runs of ours that the methods' notes cite mostly used earlier builds of the programs."], "on r²SCAN+rVV10": ["Aligned by the mean electrostatic potential, HSE06's valence-band top lies 0.29 eV below r²SCAN+rVV10's, and its conduction-band bottom 0.17 eV above r²SCAN+rVV10's, whose gap is 1.02 eV with the supercell's settings. Unless it is said below, a deep level stays put while those edges move, so its depth changes by that edge's shift.", "With r²SCAN+rVV10, VASP also relaxed the states that are stable or nearly so in a larger supercell, of 114 atoms whose images lie 13.8 Å apart, and corrected them likewise. That changed their energies by −0.05 eV at 0 and −0.02 eV at −1. In that cell they and the perfect crystal were last relaxed with four k-points in place of one, which by itself changed their energies by up to 0.01 eV, except that a state with a trapped or a widely spread carrier kept one, and takes that change from a state without it. The results include those changes, while the structures are the first cell's. Any other charge takes the change of the nearest one that was repeated. Counting from the valence-band top, the first cell alone gave (0/−1) shallow, about 0.086 eV from the valence-band top by a hydrogen-like model.", "The level (0/−1) is shallow: no deeper state of its hole was found by a search that began in PBEsol, and a hydrogen-like model with a calculated band mass of 0.74 free-electron masses binds it by roughly 0.086 eV.", "At a charge of −1, it has 6 S at 2.44 Å, where Mo had 6 S at 2.40 Å.", "Each layer's mean position in its plane was held, since in a supercell one defect can make whole layers slide, as it couldn't in a large crystal. Where Ta has a partly filled d or f shell, its levels are less sure, since r²SCAN misplaces such a shell. At a charge of +1 the defect misses being stable only because an empty level with a wide orbital is taken to move with the valence-band top. If that level is really the defect's own, the defect may turn positive in the gap after all.", "With the Fermi level at the valence-band top, the formation energy is 0.62 eV at a charge of +1. By these runs that charge is never stable, and in a larger cell the defect may not keep it.", "With the Fermi level less than 1.28 eV below the conduction-band bottom its energy is below zero, so it would form until it had pushed the Fermi level back.", "The chemical potentials rest on energies at 0 K in r²SCAN+rVV10, by our DFT code, of the elements, the host and any competing phases, each relaxed within its symmetry and searched for lower magnetic states in small cells. Those phases were picked from lists of known and predicted crystals by earlier calculations and learned potentials' estimates, so one may have been missed. Unmeasured cells that seem to be only the host with a little of the guest weren't counted.", "The formation energy depends only on the difference between the two chemical potentials, and other pairs may give the same.", "The potentials depend on a compound of which our lists have no measured structure. If it isn't really so stable, the defect would usually cost less."], "on HSE06": ["Our DFT code then relaxed the perfect cell and three of the defect's structures in HSE06, on the same lattice but without dispersion forces. The perfect cell's atoms moved by up to 0.02 Å, which gained 0.14 eV, and the defect's structures were given the same moves beforehand. The valence-band top and the gap of 1.35 eV are HSE06's by our DFT code for the crystal's own cell, whose atoms were relaxed likewise, but on a k-mesh and with its symmetry kept. That narrowed the gap by 0.13 eV.", "At each structure's end our DFT code searched for a lower electronic state, with the net spin free. The atoms were held in that search, so it can miss a state that is lower only once they have moved. For the states that count it found none more than 0.03 eV lower.", "With r²SCAN+rVV10, VASP also relaxed the states that are stable or nearly so in a larger supercell, of 114 atoms whose images lie 13.8 Å apart, and corrected them likewise. That changed their energies by −0.05 eV at 0 and −0.02 eV at −1. In that cell they and the perfect crystal were last relaxed with four k-points in place of one, which by itself changed their energies by up to 0.01 eV, except that a state with a trapped or a widely spread carrier kept one, and takes that change from a state without it. HSE06 wasn't run in that cell, and its energies at those charges are given the same changes. Any other charge takes the change of the nearest one that was repeated.", "As the Fermi level rises through the gap, the defect's charge goes from 0 to −1. (0/−1) is shallow: no deeper state of its hole was found, and a hydrogen-like model with a calculated band mass of 0.74 free-electron masses binds it by roughly 0.086 eV. No positive state was found to be stable in the gap (though the crossing (+1/−1) lies only 0.13 eV inside the valence band).", "Counting from the valence-band top, the study from r²SCAN+rVV10's energies, in HSE06's gap of 1.48 eV on r²SCAN's structure, has (0/−1) shallow, about 0.086 eV from the valence-band top by a hydrogen-like model.", "At a charge of −1, it has 6 S at 2.43 Å, where Mo had 6 S at 2.39 Å.", "The defect's own relaxation in HSE06 gained 0.00 eV at +1, 0.00 eV at 0 and 0.00 eV at −1.", "Each layer's mean position in its plane was held, since in a supercell one defect can make whole layers slide, as it couldn't in a large crystal. Where Ta has a partly filled d or f shell, its levels are less sure, since its starting structures and spins come from semilocal functionals, and a hybrid too can misplace such a shell.", "A shallow level's depth isn't the hybrid's own, since the model takes the mass and permittivity that the study in r²SCAN used."], "on DD-RSH-CAM": ["Our DFT code then relaxed the perfect cell and three of the defect's structures in DD-RSH-CAM, on the same lattice but without dispersion forces. The perfect cell's atoms moved by up to 0.02 Å, which gained 0.14 eV, and the defect's structures were given the same moves beforehand. The valence-band top and the gap of 1.38 eV are DD-RSH-CAM's by our DFT code for the crystal's own cell, whose atoms were relaxed likewise, but on a k-mesh and with its symmetry kept. That narrowed the gap by 0.11 eV. DD-RSH-CAM's share of exact exchange falls from 100% at short range to 8% at long range, which is the inverse of the crystal's electronic permittivity, and is half way between at 0.3 Å. Where a band edge is made of d levels whose shell isn't full, DD-RSH-CAM's gap can be far too wide: by 1 to 3 eV in the monoxides from MnO to NiO (Liu et al., 2020, J. Phys.: Condens. Matter 32, 015502). In our tests it is 0.7 eV too wide in TiO₂, whose shell is empty, and in LiCoO₂, whose cobalt has no moment, it is 6.5 eV where HSE06 gives 4.2.", "At each structure's end our DFT code searched for a lower electronic state, with the net spin free. The atoms were held in that search, so it can miss a state that is lower only once they have moved. For the states that count it found none more than 0.03 eV lower.", "With r²SCAN+rVV10, VASP also relaxed the states that are stable or nearly so in a larger supercell, of 114 atoms whose images lie 13.8 Å apart, and corrected them likewise. That changed their energies by −0.05 eV at 0 and −0.02 eV at −1. In that cell they and the perfect crystal were last relaxed with four k-points in place of one, which by itself changed their energies by up to 0.01 eV, except that a state with a trapped or a widely spread carrier kept one, and takes that change from a state without it. DD-RSH-CAM wasn't run in that cell, and its energies at those charges are given the same changes. Any other charge takes the change of the nearest one that was repeated.", "As the Fermi level rises through the gap, the defect's charge goes from 0 to −1. (0/−1) is shallow: no deeper state of its hole was found, and a hydrogen-like model with a calculated band mass of 0.74 free-electron masses binds it by roughly 0.086 eV. No positive state was found to be stable in the gap (though the crossing (+1/−1) lies only 0.08 eV inside the valence band).", "Counting from the valence-band top, the study from r²SCAN+rVV10's energies, in HSE06's gap of 1.5 eV, has (0/−1) shallow, about 0.086 eV from the valence-band top by a hydrogen-like model.", "At a charge of −1, it has 6 S at 2.43 Å, where Mo had 6 S at 2.39 Å.", "The defect's own relaxation in DD-RSH-CAM gained 0.00 eV at +1, 0.00 eV at 0 and 0.00 eV at −1.", "Each layer's mean position in its plane was held, since in a supercell one defect can make whole layers slide, as it couldn't in a large crystal. Where Ta has a partly filled d or f shell, its levels are less sure, since its starting structures and spins come from semilocal functionals, and a hybrid too can misplace such a shell.", "A shallow level's depth isn't the hybrid's own, since the model takes the mass and permittivity that the study in r²SCAN used."]}, "run_times": ["HSE06 single point, with a search for lower states, in our DFT code (54 atoms): 192 s on 8 vCPUs (AMD EPYC).", "HSE06 relaxation, with a search for lower states, in our DFT code (54 atoms): 106 s on 8 vCPUs (AMD EPYC).", "HSE06 band edges of the host in our DFT code (6 atoms): 6 s on 16 vCPUs (AMD EPYC).", "HSE06 relaxation of the host's own cell in our DFT code (6 atoms): 13 s on 8 vCPUs (AMD EPYC).", "HSE06 band edges of the host in our DFT code (6 atoms): 16 s on 8 vCPUs (Intel Xeon).", "HSE06 relaxation, with a search for lower states, in our DFT code, 3 runs (54 atoms): 13 to 22 s each on one H200.", "DD-RSH-CAM single point, with a search for lower states, in our DFT code (54 atoms): 242 s on 8 vCPUs (AMD EPYC).", "DD-RSH-CAM relaxation, with a search for lower states, in our DFT code (54 atoms): 112 s on 8 vCPUs (AMD EPYC).", "DD-RSH-CAM band edges of the host in our DFT code (6 atoms): 6 s on 16 vCPUs (AMD EPYC).", "DD-RSH-CAM relaxation of the host's own cell in our DFT code (6 atoms): 11 s on 8 vCPUs (AMD EPYC).", "DD-RSH-CAM band edges of the host in our DFT code (6 atoms): 17 s on 8 vCPUs (Intel Xeon).", "DD-RSH-CAM relaxation, with a search for lower states, in our DFT code, 3 runs (54 atoms): 20 to 30 s each on one H200.", "HSE06 single point of a reference in our DFT code, 2 runs (1 atoms): 11 to 13 s each on 8 vCPUs (AMD EPYC).", "r²SCAN+rVV10 single point, with a search for lower states, in our DFT code, 2 runs (54 atoms): 63 to 151 s each on 8 vCPUs (AMD EPYC, Intel Xeon).", "r²SCAN+rVV10 single point of a reference in our DFT code, 2 runs (1 atoms): 4 to 7 s each on 8 vCPUs (AMD EPYC, Intel Xeon)."]}